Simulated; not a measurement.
{"formula": "Ta2MoSeS5", "space_group": "Cm", "property": "magnetic moments under pressure", "method": {"name": "r²SCAN+rVV10, from cells of slightly less and more volume with the shape and atoms relaxed, at 0 K", "program": "dft", "known_error": "In our tests of r²SCAN on three strongly magnetic metals, the net moment's fall with pressure was within 12% of the measured one in two of them, but three times too small in YFe₂, and in 29 crystals whose d ln m/d ln V was 1 or more, another meta-GGA found no magnetic order in half, and typically differed by a factor of two in the rest."}, "notes": ["Its molecules, chains or layers are only weakly bound to one another, so the modulus, and any slope per GPa, is rough.", "The values leave out spin–orbit coupling."], "caution": "The crystal's structure or ground state is in some doubt; see the notes after the results.", "structure": {"cell": {"a": 5.727, "b": 9.894, "c": 6.461, "beta": 107.04}, "sites": [["Ta", "4b", 0, 0.1681, 0], ["Mo", "2a", 0.4945, 0, 0.0013], ["Se", "2a", 0.9175, 0, 0.2773], ["S", "2a", 0.7462, 0, 0.7574], ["S", "4b", 0.2513, 0.1649, 0.7503], ["S", "4b", 0.4159, 0.1648, 0.2508]], "relaxed_in": "r²SCAN+rVV10", "starting_structure": "a calculated one, made by putting other elements into a structure from the Materials Project or the Crystallography Open Database and relaxing it with the learned potential PET-OMat"}, "values": {"log_moment_slope_with_log_volume": 2.41, "hydrostatic_bulk_modulus_GPa": 38.3}, "ground_state": {"method": "r²SCAN+rVV10", "program": "dft", "energy_above_hull_meV_per_atom": 18, "magnetic_order": "antiferromagnetic"}, "notes_on_the_results": {"notes": ["With 2% less and more volume (steps of 0.02 in ln V), and the shape and atoms relaxed, in the same magnetic order, the pressure changes by +0.86 and −0.67 GPa, which is a bulk modulus of 38.3 GPa. Each 1% of volume changes a by 0.11%, b by 0.12% and c by 0.71%, and the angles too.", "The integral of the spin density's size, which is 0.12 μB per atom, changes by −5.43% when squeezed and by +4.22% when stretched, so d ln m/d ln V is 2.41.", "The remaining notes are on the crystal's structure and ground state.", "The crystal's relaxation moved far from the starting structure.", "Only some starts reach its moments, and DFT often gives such a metal moments that the real one lacks, so this one's may not be real.", "Spin–orbit coupling takes the ground state's density of states at the Fermi level from 0.44 to 0.58 per eV per atom.", "Spin–orbit coupling takes the ground state's largest spin moment from 0.37 to 0.13 μB."]}, "run_times": {"this_property": ["r²SCAN+rVV10 relaxation in a fixed cell, 7 runs (18 atoms, 288 k-points, spin-polarised): from 83 s (2 steps) to 3.1 min (5 steps) on 16 vCPUs (AMD EPYC), summing to 17 min."]}}